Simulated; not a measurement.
{"formula": "Cs4Mn3F10", "space_group": "I4/mmm", "property": "effective masses", "method": {"name": "r²SCAN+U without spin–orbit coupling or phonons, as the bare bands' conductivity masses, averaged over each edge's carriers at 300 K", "program": "The DFT code and BoltzTraP2 26.3.1"}, "notes": ["A carrier's mass is the harmonic mean over directions.", "The distance to the next band is the least at one k-point, among the states within 0.1 eV of the edge.", "The moments are held in their order, which a real crystal may have lost at 300 K. Another order, even of nearly the same energy, can halve or double a heavy mass.", "Values are capped at 50 mₑ. A heavier mass is only rough, and the interpolation's noise can make it far too light.", "These masses can depend strongly on the U, and with the same U two codes differed by a quarter in one of our tests. Real carriers in such a crystal may hop as small polarons, which are left out.", "The remaining notes are on the crystal's structure and ground state.", "In our tests on five chlorides and bromides, the gap in r²SCAN with a U was up to 1.5 eV too narrow. We have tested no fluoride, whose gap may be several eV too narrow.", "r²SCAN+U can choose the wrong magnetic order, or give one to a crystal that really has none."], "caution": "Some of these results are doubtful; see the notes after them.", "structure": {"cell": {"a": 4.336, "c": 32.035}, "sites": [["Cs", "4e", 0, 0, 0.2966], ["Cs", "4e", 0, 0, 0.4323], ["Mn", "2a", 0, 0, 0], ["Mn", "4e", 0, 0, 0.1352], ["F", "4c", 0, 0.5, 0], ["F", "4e", 0, 0, 0.0675], ["F", "4e", 0, 0, 0.2005], ["F", "8g", 0, 0.5, 0.1358]], "relaxed_in": "r²SCAN+U (U = 1.7 eV on Mn)", "starting_structure": "a calculated one from the Alexandria database"}, "values": {"electron_mass_mₑ": 0.46, "electron_masses_by_direction_mₑ": {"in the ab plane": 0.46, "along c": 0.47}, "electron_density_of_states_mass_mₑ": 0.46, "effective_density_of_conduction_states_at_300_K_per_cm3": 7.7e+18, "distance_to_the_next_conduction_band_of_its_spin_eV": 0.5, "hole_mass_mₑ": 37, "hole_masses_by_direction_mₑ": {"in the ab plane": 30, "along c": "over 50"}, "hole_density_of_states_mass_mₑ": 15, "effective_density_of_valence_states_at_300_K_per_cm3": 1.5e+21, "distance_to_the_next_valence_band_of_its_spin_eV": 0.0}, "ground_state": {"method": "r²SCAN+U", "program": "dft", "energy_above_hull_meV_per_atom": 1, "magnetic_order": "antiferromagnetic"}, "notes_on_the_results": {"notes": ["Holes: 30.1 mₑ in the ab plane and 65 along c, with a harmonic mean of 36.7. Their density-of-states mass, with all bands and valleys, is 15.4 mₑ. At the edge's own wavevector, the next band of its spin lies 0.06 eV lower. Among the states within 0.1 eV of the edge, that vertical distance falls to zero.", "The magnetic cell is twice as large as the crystal's primitive cell. That folds the bands, so the next band can be the same one, brought from another wavevector."], "on_the_method": {"known_error": "We have no test on magnets or on bands as narrow as its holes', whose masses depend strongly on the functional and the U, and whose real carriers often hop as small polarons."}}, "run_times": {"this_property": ["r²SCAN+U single point with band energies, 8 runs (34 atoms, 72 k-points, spin-polarised): from 55 s (bands at 14 k-points) to 3.8 min (bands at 160 k-points) on 16 vCPUs (Intel Xeon), summing to 19 min.", "BoltzTraP2, band interpolation and Boltzmann transport (34 atoms, 16 bands, 167 irreducible k-points): 10 s on 4 vCPUs (Intel Xeon).", "Together these used 5.2 vCPU-hours."]}}